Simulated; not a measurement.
{"formula": "Sc2HfZr6", "space_group": "C2/m", "property": "Bader charges", "method": {"name": "r²SCAN, with Bader's analysis of the density", "program": "our DFT code", "known_error": "In our tests on over 100 crystals, our DFT code's and VASP's mean charges of an element differed by 0.01 e in the median, and by about 0.3 e at most, in perchlorates, where our DFT code's match a calculation with all the electrons."}, "notes": ["Sites are numbered by element in the order of the structure's list, and are given only where an element's atoms differ by 0.05 e or more.", "A Bader charge is not an oxidation state: in a salt it's usually smaller, and in an alloy it also counts how the atoms share the space.", "Our own script averages the atoms' charges, and gives any maximum of the density on a bond between two like atoms of a non-metal or metalloid to those atoms.", "Electrons between the atoms, as in an electride, count as an atom's unless the density has a maximum there.", "The values leave out spin–orbit coupling."], "values": {"mean_charges_e": {"Sc": 1.13, "Hf": -0.68, "Zr": -0.25}, "charges_of_unlike_sites_e": {"Zr1": -0.48, "Zr2": -0.43, "Zr3": 0.17}, "mean_basin_volumes_Å3": {"Sc": 14.1, "Hf": 28.4, "Zr": 25.7}, "electrons_outside_the_atoms_per_formula_unit": 0.11}, "structure": {"cell": {"a": 16.928, "b": 3.238, "c": 7.94, "beta": 103.55}, "sites": [["Sc", "4i", 0.4064, 0, 0.6714], ["Hf", "2a", 0, 0, 0], ["Zr", "4i", 0.0733, 0, 0.6667], ["Zr", "4i", 0.2604, 0, 0.33], ["Zr", "4i", 0.3356, 0, 0.0028]], "relaxed_in": "r²SCAN", "starting_structure": "a calculated one from the Alexandria database"}, "ground_state": {"method": "r²SCAN", "program": "our DFT code", "energy_above_hull_meV_per_atom": 58, "magnetic_order": "none"}, "notes_on_the_results": {"notes": ["The density has maxima away from the nuclei, whose 0.11 electrons per formula unit belong to no atom."]}, "run_times": {"this_property": ["Our DFT code, r²SCAN single point with Bader charges (9 atoms, 450 k-points): 24 s on 16 vCPUs (AMD EPYC)."]}}